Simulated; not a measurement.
{"formula": "Sr3BiN", "space_group": "Pm-3m", "property": "point defect", "of": {"defect": "O on Bi's site"}, "method": {"name": "r²SCAN+rVV10 supercell at one k-point, searched from several starting structures in PBEsol, relaxed in VASP, given its energies by single points in our DFT code, corrected for its size, and set against HSE06's band edges", "program": "VASP 6.6.1 for the supercells' structures, with our DFT code for their energies, our DFT code for the band edges and the permittivity, and pydefect 0.10.1 for the correction", "known_error": "Twenty donors' levels were 0.15 eV from measured ones on average, but the seven deeper than 0.1 eV were 0.4 off and the worst 1.4; formation energies were 0.5 eV off for Schottky and Frenkel pairs, nearly all in halides, and a like calculation of neutral oxygen vacancies was 0.8 eV off. All those tests but the oxygen vacancies' had VASP's energies for the supercells, and not our DFT code's. The cells weren't relaxed again in our DFT code, which would usually change the energies only slightly. A capture's relaxation and emission peak are more sensitive to that."}, "notes": ["Charges from +1 to −1 were calculated, in a supercell of 50 atoms whose images lie 11.6 Å apart. There, at one mean-value k-point, away from Γ, VASP relaxed ten defect structures with PBEsol, and then, with r²SCAN+rVV10, the best at each charge that the defect held. A relaxation stops, often at its first step in the second functional, once it is predicted to gain under 4 meV more in the first or 8 meV in the second, and that gain is counted. One that runs out of steps may have up to 50 meV left. The size correction (after Kumagai and Oba) uses a static permittivity of 28.", "N₂ and O₂ are taken as no richer than at 1000 K and 1 bar, and all else is at 0 K.", "Only the nearest neighbours are listed, so longer bonds may be left out.", "The remaining notes are on the crystal's structure and ground state.", "The ground state's two gaps alone don't show whether spin–orbit coupling has inverted the bands.", "Without spin–orbit coupling, the gap in r²SCAN+rVV10 of a compound of Pb, Bi or Po can be far wider than the real one, as it is in PbTe and Bi₂Te₃.", "With spin–orbit coupling a gap in r²SCAN+rVV10 is usually too narrow, unless the bands are inverted, so it needn't be nearer the real one than the gap without."], "caution": "Some of these results are doubtful; see the notes after them.", "values": {"host_band_gap_eV": 0.92, "stable_charges": [1, 0], "transition_levels": [{"charges": "+1/0", "above_valence_band_eV": 0.52, "below_conduction_band_eV": 0.4}], "formation_energy_with_fermi_level_at_valence_band_top_eV": {"+1": 2.19, "0": 2.71, "-1": 3.79}, "formation_energy_with_fermi_level_in_mid_gap_eV": 2.65, "growth_for_these_energies": {"favours_the_defect": "most", "chemical_potentials_from_elements_at_0_K_eV": {"O": -5.51, "Bi": -2.81}, "in_equilibrium_with": ["solid Sr₂N from the Materials Project", "solid SrO from the Materials Project"]}, "unpaired_electrons": {"+1": 0, "0": 1}, "capture_of_a_carrier": {"charge_before": 0, "captures": "hole", "zero_phonon_line_eV": 0.52, "relaxation_energy_eV": 0.39, "mean_phonon_energy_meV": 27, "huang_rhys_factor": 14.1, "classical_barrier_to_nonradiative_capture_eV": 0.01, "emission_peak_if_radiative_eV": null, "emission_width_at_300_K_eV": null}}, "structure": {"cell": {"a": 5.199}, "sites": [["Sr", "3c", 0, 0.5, 0.5], ["Bi", "1a", 0, 0, 0], ["N", "1b", 0.5, 0.5, 0.5]], "relaxed_in": "r²SCAN+rVV10", "starting_structure": "a calculated one from the Materials Project"}, "ground_state": {"method": "r²SCAN+rVV10", "program": "our DFT code", "energy_above_hull_meV_per_atom": 0, "magnetic_order": "none"}, "notes_on_the_results": {"notes": ["Aligned by the mean electrostatic potential, HSE06's valence-band top lies 0.35 eV below r²SCAN+rVV10's, and its conduction-band bottom 0.08 eV above r²SCAN+rVV10's, whose gap is 0.49 eV with the supercell's settings. These values leave out spin–orbit coupling, which narrows the ground state's gap by 0.21 eV. Unless it is said below, a deep level stays put while those edges move, so its depth changes by that edge's shift.", "The formation energies and levels are from single points in our DFT code with r²SCAN+rVV10, at the same k-point, on the structures that VASP relaxed: the perfect cell's and the defect's at charges of +1, 0 and −1. The elements' energies are our DFT code's too, as the chemical potentials are. The structures, the spins, the orbitals that decide which states count and the relaxation that follows a capture are VASP's. So are r²SCAN's own gap and band edges above.", "No negative state was found to be stable in the gap (though the crossing (0/−1) lies only 0.16 eV inside the conduction band).", "At a charge of +1, it has 4 Sr at 2.50 Å, where Bi had 12 Sr at 3.68 Å (of which 8 Sr are now 4.20 to 5.22 Å away), and lies 1.7 Å off the site. At a charge of 0, with one unpaired electron, it has 4 Sr at 2.46 Å, where Bi had 12 Sr at 3.68 Å (of which 8 Sr are now 4.25 to 5.31 Å away), and lies 1.9 Å off the site.", "At a charge of −1 it or the atoms near it can rearrange, but the best such structure that was found misses being stable by 0.16 eV where it comes nearest: it has 4 Sr at 2.40 to 2.43 Å, where Bi had 12 Sr at 3.68 Å (of which 8 Sr are now 4.29 to 5.44 Å away), and lies 2.1 Å off the site.", "At a charge of 0 the defect can capture a hole from the valence-band top, which frees 0.52 eV. The atoms then move, by 2.8 amu^½ Å in mass-weighted distance, and give 0.39 eV to phonons, so the emission peaks at 0.13 eV. Of that relaxation, 0.14 eV is the correction for the cell's size, mostly for the ions' polarisation beyond it. The motion and its forces are only those within the cell. By the forces that set off that motion, the phonons' mean energy is 27 meV, and so the Huang–Rhys factor is 14. That makes the band 0.24 eV wide at half its height in the cold, and 0.35 eV at 300 K. The two states' parabolas cross 0.01 eV up, which is the classical barrier to capture without light. Any error in HSE06's gap passes into these energies. Stiff modes rule the phonons' mean energy, so the Huang–Rhys factor is a lower bound. By these energies so much of what the capture frees goes to phonons that it would hardly give light, so its peak and width are only for information. In our tests in GaN, this method's emission peaks were 0.15 to 0.9 eV too low.", "The remaining notes are on the crystal's structure and ground state.", "Learned potentials relaxed some other structures of this formula and put them higher, and DFT didn't calculate them, so one may still be lower."]}, "run_times": {"this_property": ["Our DFT code, r²SCAN single point, 2 runs (5 atoms): 5 s (54 k-points) and 6 s (256 k-points) on 4 vCPUs (AMD EPYC).", "Our DFT code, r²SCAN single point with band energies, 3 runs (5 atoms): from 5 s (256 k-points, bands at 2 k-points) to 10 s (256 k-points, bands at 44 k-points) on 4 vCPUs (AMD EPYC), summing to 21 s.", "Our DFT code, HSE06 single point (5 atoms, 108 k-points): 14 s on 16 vCPUs (AMD EPYC).", "Our DFT code, r²SCAN DFPT Γ-point phonons, permittivity and Born charges with their ground state (5 atoms, 256 k-points, 2,048-point k-mesh for the density and further k-points of its own for the field's response): 26 s on 16 vCPUs (AMD EPYC).", "pydefect, finite-size charge corrections, 11 runs: 2 to 3 s each on 4 vCPUs (AMD EPYC), summing to 28 s.", "Our DFT code, r²SCAN+rVV10 single point, 4 runs (50 atoms, 1 k-point): from 11 s to 51 s (spin-polarised) on 4 vCPUs (Intel Xeon), summing to 2.0 min.", "Our DFT code, r²SCAN+rVV10 single point with band energies (5 atoms, 128 k-points, bands at 4 k-points): 5 s on 4 vCPUs (Intel Xeon).", "Its runs, timed or not, include those on the perfect crystal, and any on an element, but not those behind its hull of competing phases."]}}